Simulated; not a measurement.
{"formula": "ZnMoN2", "space_group": "P6_3/mmc", "property": "large polarons", "method": {"name": "r²SCAN, by Fröhlich's model and Feynman's solution of it, from the band masses, the Born charges and the vibrations at Γ", "program": "dft", "known_error": "In our tests on six simple semiconductors and halides, the electrons' coupling lay within 20% of the value that follows from measurements in five (listed by Devreese, arXiv:cond-mat/0004497) and was half of it in CuCl (whose measured phonon we took from memory), and holes, edges of d or f bands and compounds of Pb, Bi or Po weren't tested."}, "notes": ["Masses are in electron masses, at the polar phonons' energy from each band edge, and α is the Fröhlich coupling. The model leaves out short-range forces, which can trap a carrier whatever its α.", "Here k is in the reciprocal vectors of the cell that is given."], "caution": "Some of these results are doubtful; see the notes after them.", "structure": {"cell": {"a": 2.905, "c": 10.694}, "sites": [["Zn", "2a", 0, 0, 0], ["Mo", "2c", "1/3", "2/3", 0.25], ["N", "4f", "1/3", "2/3", 0.6294]], "relaxed_in": "r²SCAN", "starting_structure": "a calculated one from the Open Quantum Materials Database"}, "values": {"electron_frohlich_coupling": 0.667, "electron_polaron_binding_meV": 21, "electron_polaron_mass_m_e": 0.6, "hole_frohlich_coupling": 0.812, "hole_polaron_binding_meV": 26, "hole_polaron_mass_m_e": 0.92, "mean_longitudinal_polar_phonon_meV": 31}, "ground_state": {"method": "r²SCAN", "program": "dft", "energy_above_hull_meV_per_atom": 22, "magnetic_order": "none"}, "notes_on_the_results": {"notes": ["ε∞ is 13.50 and ε₀ is 30.2, and 1/ε∞ − 1/ε₀, as a mean over directions, is 0.0413. The longitudinal polar modes that screen most lie between 16 and 84 meV. One mean stands for them only roughly.", "Electrons, at a point near k = (0.15, 0.15, 0): the conductivity mass is 0.53, and α uses ⟨√m⟩² = 0.54. Summed over the polar modes, α is 0.67, and with a mean phonon of 31 meV the length √(ħ/2mω) is 15.1 Å. The polaron is bound by 20.8 meV, and its mass is 0.60.", "Holes, at Γ: the conductivity mass is 0.79, and α uses ⟨√m⟩² = 0.80. Summed over the polar modes, α is 0.81, and with a mean phonon of 31 meV the length √(ħ/2mω) is 12.4 Å. The polaron is bound by 25.7 meV, and its mass is 0.92.", "With so narrow a calculated gap, ε∞ and a light band's mass can be far off, and the polarons' values with them.", "The remaining notes are on the crystal's structure and ground state.", "Another structure of this formula, one from the Materials Project in space group P6_3mc, lies 15 meV per atom below the crystal.", "In r²SCAN, a gap as narrow as this crystal's is often half the real one, or less."]}, "run_times": {"this_property": ["r²SCAN DFPT Γ-point phonons, permittivity and Born charges with their ground state (8 atoms, 243 k-points, further k-points of its own for the field's response): 15 s on 16 vCPUs (AMD EPYC).", "r²SCAN single point with band energies, 2 runs (8 atoms, 363 k-points): 7 s (bands at 42 k-points) and 8 s (bands at 99 k-points) on 4 vCPUs (AMD EPYC).", "Together these used 5.0 vCPU-minutes."]}}